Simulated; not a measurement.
{"formula": "Co(SO4)2", "space_group": "P1", "property": "band gap and magnetic moments under pressure", "method": {"name": "r²SCAN+U (U = 2.3 eV on Co), from cells of slightly less and more volume with the shape and atoms relaxed, at 0 K", "program": "dft", "known_error": "In our tests of r²SCAN on nine mostly stiff crystals without moments, the gap's dE/d ln V was on average 1.0 eV from the measured one and its dE/dP 7 meV per GPa, though a soft crystal's error per GPa can be many times that, and those tests say nothing of a magnet's slopes."}, "notes": ["The remaining notes are on the crystal's structure and ground state.", "In our tests on oxides, the gap in r²SCAN with a U missed measured ones by 0.5 eV on average, and was about as often too wide as too narrow.", "r²SCAN+U can choose the wrong magnetic order, or give one to a crystal that really has none.", "With a U, an order of the d orbitals can distort a crystal far more than it really does."], "caution": "The crystal's structure or ground state is in some doubt; see the notes after the results.", "values": {"gap_slope_with_pressure_meV_per_GPa": -63.6, "gap_slope_with_log_volume_eV": 1.95, "least_direct_gap_slope_with_log_volume_eV": 2.03, "log_moment_slope_with_log_volume": 0.05, "hydrostatic_bulk_modulus_GPa": 30.6}, "structure": {"cell": {"a": 8.086, "b": 8.327, "c": 8.793, "alpha": 93.5, "beta": 115.04, "gamma": 118.45}, "sites": [["Co", "1a", 0, 0, 0], ["Co", "1a", 0.0279, 0.5132, 0.5291], ["Co", "1a", 0.4261, 0.7069, 0.1353], ["S", "1a", 0.1956, 0.2997, 0.8107], ["S", "1a", 0.2231, 0.3987, 0.3166], ["S", "1a", 0.5078, 0.8801, 0.8409], ["S", "1a", 0.5097, 0.1258, 0.309], ["S", "1a", 0.9335, 0.8099, 0.3279], ["S", "1a", 0.9432, 0.6147, 0.8356], ["O", "1a", 0.0278, 0.6986, 0.3895], ["O", "1a", 0.0297, 0.9873, 0.471], ["O", "1a", 0.0351, 0.3179, 0.6613], ["O", "1a", 0.0668, 0.3862, 0.371], ["O", "1a", 0.0817, 0.2361, 0.145], ["O", "1a", 0.0843, 0.1084, 0.8245], ["O", "1a", 0.1657, 0.7066, 0.9912], ["O", "1a", 0.3091, 0.5835, 0.2763], ["O", "1a", 0.3108, 0.4478, 0.9809], ["O", "1a", 0.3215, 0.0837, 0.1422], ["O", "1a", 0.3511, 0.3248, 0.751], ["O", "1a", 0.3521, 0.689, 0.6982], ["O", "1a", 0.3955, 0.3888, 0.4488], ["O", "1a", 0.4247, 0.9992, 0.8299], ["O", "1a", 0.4628, 0.0982, 0.4552], ["O", "1a", 0.563, 0.8388, 0.0173], ["O", "1a", 0.5681, 0.9817, 0.299], ["O", "1a", 0.6959, 0.3197, 0.3541], ["O", "1a", 0.704, 0.7073, 0.2923], ["O", "1a", 0.7169, 0.9709, 0.8431], ["O", "1a", 0.7887, 0.4255, 0.8209], ["O", "1a", 0.8767, 0.7531, 0.8482], ["O", "1a", 0.9491, 0.8512, 0.1752], ["O", "1a", 0.9617, 0.6184, 0.6715]], "relaxed_in": "r²SCAN+U (U = 2.3 eV on Co)", "starting_structure": "a calculated one from the Alexandria database"}, "ground_state": {"method": "r²SCAN+U", "program": "dft", "energy_above_hull_meV_per_atom": 139, "band_gap_eV": 0.37, "magnetic_order": "ferrimagnetic", "kind_of_order_is_decided_in_this_method": false}, "notes_on_the_results": {"notes": ["With 1% less and more volume (steps of 0.01 in ln V), and the shape and atoms relaxed, in the same magnetic order, the pressure changes by +0.31 and −0.30 GPa, which is a bulk modulus of 30.6 GPa. Each 1% of volume changes a by 0.38%, b by 0.44% and c by 0.17%, and the angles too.", "The r²SCAN+U gap changes by −19 meV when squeezed and by +20 meV when stretched, so dE/d ln V is 1.95 eV and dE/dP is −63.6 meV per GPa.", "The least direct gap changes by −20 meV when squeezed and by +20 meV when stretched, so its dE/d ln V is 2.03 eV and its dE/dP is −66.2 meV per GPa.", "The integral of the spin density's size, which is 0.45 μB per atom, changes by −0.05% when squeezed and by +0.05% when stretched, so d ln m/d ln V is 0.05. The net moment doesn't change.", "The remaining notes are on the crystal's structure and ground state.", "The crystal's relaxation began in space group R3 with 33 atoms in the primitive cell, and didn't keep that symmetry."]}, "run_times": {"this_property": ["r²SCAN+U relaxation in a fixed cell, 11 runs (33 atoms, 100 k-points, spin-polarised): from 3.4 min (4 steps) to 8.6 min (8 steps) on 16 vCPUs (AMD EPYC), summing to 63 min.", "r²SCAN+U single point with band energies, 3 runs (33 atoms, 100 k-points, bands at 52 k-points, spin-polarised): 82 s to 2.0 min each on 16 vCPUs (AMD EPYC), summing to 4.9 min.", "Together these used 18 vCPU-hours."]}}